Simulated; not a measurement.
{"formula": "K2AgP", "space_group": "Cmcm", "property": "Seebeck coefficient against doping and temperature", "of": {"carriers": "holes"}, "method": {"name": "Boltzmann equation at a constant relaxation time, on r²SCAN's bands with spin–orbit coupling and without rVV10", "program": "The DFT code and BoltzTraP2 26.3.1", "known_error": "In our only tests with gaps over 1 eV in r²SCAN, on three oxides and TiCoSb, whose gaps reach 2.2 eV, it fell short of all 14 measured coefficients, typically by a third."}, "notes": ["BoltzTraP2 interpolated the bands from 254 k-points that symmetry leaves distinct, and misses further points near the edges by about 1 meV.", "Each mass is that of one parabolic band with as many holes and the same conductivity or Seebeck coefficient.", "The values without an axis are for grains of all orientations side by side.", "While one sign of carrier conducts, the coefficient depends on how the relaxation time changes with energy, and not on its length. The second set of values has scattering in proportion to the density of states, which in doped crystals missed measurements by more, nearly always falling short, and sometimes had the wrong sign.", "Doping only moves the Fermi level in the static crystal's bands, which is crude at 10²¹ per cm³. Phonon drag and polarons are left out, and whether the crystal can be so doped or so heated isn't calculated.", "The remaining notes are on the crystal's structure and ground state.", "The gap in r²SCAN+rVV10 is typically 20 to 30% too narrow, by our tests."], "caution": "Some of these results are doubtful; see the notes after them.", "values": {"net_doping_per_cm3": [1e+18, 1e+19, 1e+20, 1e+21], "seebeck_coefficient_microvolt_per_K": {"300 K": [677, 480, 292, 133], "600 K": [777, 579, 382, 191], "900 K": [813, 625, 427, 232]}, "seebeck_coefficient_with_scattering_by_density_of_states_microvolt_per_K": {"300 K": [559, 362, 178, 76], "600 K": [706, 508, 314, 155], "900 K": [582, 584, 390, 211]}, "seebeck_coefficient_by_axis_microvolt_per_K": {"a": {"300 K": [605, 408, 219, 84], "600 K": [728, 530, 335, 161], "900 K": [775, 595, 398, 212]}, "b": {"300 K": [697, 499, 309, 130], "600 K": [756, 558, 359, 157], "900 K": [785, 590, 392, 193]}, "c": {"300 K": [691, 494, 305, 146], "600 K": [804, 606, 409, 220], "900 K": [836, 650, 452, 256]}}, "conductivity_over_relaxation_time_1e18_per_ohm_m_s": {"300 K": [0.0087, 0.087, 0.84, 7.2], "600 K": [0.0067, 0.067, 0.67, 6.2], "900 K": [0.0059, 0.059, 0.59, 5.6]}, "conductivity_over_relaxation_time_by_axis_1e18_per_ohm_m_s": {"a": {"300 K": [0.0049, 0.048, 0.42, 2.1], "600 K": [0.0022, 0.022, 0.21, 1.6], "900 K": [0.0016, 0.016, 0.16, 1.4]}, "b": {"300 K": [0.01, 0.1, 1.0, 9.7], "600 K": [0.0078, 0.078, 0.78, 7.0], "900 K": [0.006, 0.06, 0.59, 5.3]}, "c": {"300 K": [0.011, 0.11, 1.1, 9.9], "600 K": [0.01, 0.1, 1.0, 9.9], "900 K": [0.01, 0.1, 1.0, 10]}}, "undoped_seebeck_coefficient_microvolt_per_K": {"900 K": -707}, "undoped_seebeck_coefficient_with_scattering_by_density_of_states_microvolt_per_K": {"900 K": -811}, "undoped_seebeck_coefficient_by_axis_microvolt_per_K": {"a": {"900 K": -770}, "b": {"900 K": -473}, "c": {"900 K": -743}}, "undoped_conductivity_over_relaxation_time_1e18_per_ohm_m_s": {"900 K": 0.0015}, "undoped_conductivity_over_relaxation_time_by_axis_1e18_per_ohm_m_s": {"a": {"900 K": 0.00071}, "b": {"900 K": 0.00066}, "c": {"900 K": 0.0031}}, "undoped_carriers_of_each_sign_per_cm3": {"900 K": 2.2e+16}, "fermi_level_below_the_valence_band_top_eV": {"300 K": [-0.13, -0.07, -0.01, 0.08], "600 K": [-0.33, -0.21, -0.09, 0.04], "900 K": [-0.56, -0.38, -0.2, 0.0]}, "conductivity_mass_in_electron_masses": {"300 K": [3.2, 3.3, 3.4, 3.9], "600 K": [4.2, 4.2, 4.2, 4.6], "900 K": [4.8, 4.8, 4.8, 5.0]}, "seebeck_mass_in_electron_masses": {"300 K": [4.2, 4.2, 4.4, 5.2], "600 K": [4.5, 4.5, 4.5, 4.4], "900 K": [4.3, 4.3, 4.3, 4.2]}, "highest_power_factor_over_relaxation_time_1e10_W_per_m_K2_s": {"300 K": 13, "600 K": 23, "900 K": 30}, "doping_at_that_power_factor_per_cm3": {"300 K": 8e+20, "600 K": 1e+21, "900 K": 1e+21}, "seebeck_coefficient_at_that_power_factor_microvolt_per_K": {"300 K": 149, "600 K": 191, "900 K": 232}, "gap_of_these_bands_eV": 1.46}, "structure": {"cell": {"a": 9.729, "b": 7.679, "c": 5.873}, "sites": [["K", "8g", 0.1704, 0.3605, 0.25], ["Ag", "4a", 0, 0, 0], ["P", "4c", 0, 0.7458, 0.25]], "relaxed_in": "r²SCAN+rVV10", "starting_structure": "a measured one from the Crystallography Open Database"}, "ground_state": {"method": "r²SCAN+rVV10", "program": "dft", "energy_above_hull_meV_per_atom": 0, "magnetic_order": "none"}, "notes_on_the_results": {"notes": ["The undoped crystal's own electrons and holes change the coefficient by 10 μV/K or more up to 10¹⁸ per cm³ at 900 K, and the second set's often at heavier doping and lower temperature too. Those values hang on the gap, and on giving electrons and holes the same relaxation time. r²SCAN usually makes a gap too narrow. HSE06 gives these bands a gap of 1.83 eV.", "The bands have a gap of 1.46 eV, against a gap of 1.46 eV without spin–orbit coupling.", "Within 0.3 eV of their top, the valence bands have maxima at the zone-boundary point k = (1, 0, 0) (one valley) and at the zone-boundary point k = (0.5, 0.5, 0) (one valley, 0.27 eV lower). Here k is in the reciprocal axes of the conventional cell. Valleys with a barrier of under 15 meV between them count as one.", "The undoped values hang on the gap, and the coefficient above all on the assumption that electrons and holes have the same relaxation time. At 900 K they hold only for a perfect crystal, since a real one's defects can outnumber so few carriers. At 900 K the coefficient can be tens of μV/K off, since the sums count no state over 18 kT from the Fermi level. At 300 and 600 K the gap is too wide for the sums to give them.", "The highest power factor is sought among the dopings of 10¹⁷ to 10²¹ per cm³ that give the coefficient the carriers' own sign, and leave the Fermi level within 0.5 eV of the gap. At 600 and 900 K it is still rising at one of those limits."]}, "run_times": {"this_property": ["r²SCAN single point, 2 runs (8 atoms): 6 s (48 k-points) and 10 s (180 k-points) on 4 vCPUs (AMD EPYC).", "r²SCAN single point with band energies, 2 runs (8 atoms, 48 k-points): 6 s (bands at 8 k-points) and 13 s (bands at 70 k-points) on 4 vCPUs.", "r²SCAN+SOC single point with band energies, 4 runs (8 atoms, 48 k-points): from 5 s (bands at 14 k-points) to 30 s (bands at 164 k-points) on 16 vCPUs (AMD EPYC), summing to 59 s.", "BoltzTraP2, band interpolation and Boltzmann transport (8 atoms, 8 bands, 254 irreducible k-points): 18 s on 4 vCPUs (AMD EPYC).", "BoltzTraP2, band interpolation and search for valleys (8 atoms, 8 bands, 254 irreducible k-points): 12 s on 4 vCPUs (AMD EPYC).", "Together these used 20 vCPU-minutes."]}}